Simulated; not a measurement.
{"formula": "InP", "space_group": "F-43m", "property": "point defect", "of": {"defect": "Ni on In's site"}, "method": {"name": "DD-RSH-CAM supercell at one k-point, with the atoms relaxed from where r²SCAN+rVV10 left them after a search in PBEsol, and corrected for its size, with r²SCAN+rVV10's changes of energy in a larger supercell of 128 atoms", "program": "VASP 6.6.1, with our DFT code for the band gap and the permittivities, and pydefect 0.10.1 for the correction", "known_error": "Only four levels of V to Ni in semiconductors were checked, which were 0.5 eV from measured ones on average and up to 1.2; those tests had no larger supercell and no relaxation in the hybrid. This method failed a later check on 3d metals on a host atom's site, though it would have passed without the cases in Ge. It missed 4 of 13 measured levels, and we allowed at most a fifth. With each missed one put at a band edge, it was off by 27% of the gap on average, and a guess of mid-gap by 28%. That leaves out 32 more, which it hadn't settled or hadn't been run for. Of the 8 in hosts other than Ge it missed 1, and was off by 19%, against that guess's 23%."}, "notes": ["Charges from +1 to −3 were calculated, in a supercell of 54 atoms whose images lie 12.5 Å apart. There, at one mean-value k-point, away from Γ, VASP relaxed 23 defect structures with PBEsol, and then, with r²SCAN+rVV10, the best at each charge that the defect held. A relaxation stops, often at its first step in the second functional, once it is predicted to gain under 4 meV more in the first or 8 meV in the second, and that gain is counted. One that runs out of steps may have up to 50 meV left. The size correction (after Kumagai and Oba) uses a static permittivity of 12.5.", "Where Ni has a partly filled d or f shell, its levels are less sure, since its starting structures and spins come from semilocal functionals, and a hybrid too can misplace such a shell.", "Only the nearest neighbours are listed, so longer bonds may be left out."], "caution": "Some of these results are doubtful; see the notes after them.", "values": {"host_band_gap_eV": 1.46, "stable_charges": [0, -1], "further_charges_may_be_stable": true, "transition_levels": [{"charges": "0/-1", "above_valence_band_eV": null, "below_conduction_band_eV": null}]}, "structure": {"cell": {"a": 5.886}, "sites": [["In", "4a", 0, 0, 0], ["P", "4c", 0.25, 0.25, 0.25]], "relaxed_in": "r²SCAN+rVV10", "starting_structure": "a measured one from the Crystallography Open Database"}, "ground_state": {"method": "r²SCAN+rVV10", "program": "our DFT code", "energy_above_hull_meV_per_atom": 0, "magnetic_order": "none"}, "notes_on_the_results": {"notes": ["VASP then relaxed the perfect cell and five of the defect's structures in DD-RSH-CAM, on the same lattice but without dispersion forces. The perfect cell's atoms hardly moved. The valence-band top is the perfect cell's highest level, moved by r²SCAN's step from its k-point to the true top, and the gap of 1.5 eV is DD-RSH-CAM's by our DFT code. DD-RSH-CAM's share of exact exchange falls from 100% at short range to 10% at long range, which is the inverse of the crystal's electronic permittivity, and is half way between at 0.4 Å.", "With r²SCAN+rVV10, VASP also relaxed the states that are stable or nearly so in a larger supercell, of 128 atoms whose images lie 16.6 Å apart, and corrected them likewise. That changed their energies by +0.02 eV at +1, −0.08 eV at 0, +0.01 eV at −1 and +0.05 eV at −2. DD-RSH-CAM wasn't run in that cell, and its energies at those charges are given the same changes.", "As the Fermi level rises through the gap, the defect's charge goes from 0 to −1. (0/−1) isn't settled: at a charge of 0, a further hole may well be held like the one before it, but this method can't show by how much. It isn't known whether the defect can turn positive.", "Counting from the valence-band top, the study from r²SCAN+rVV10's energies, in HSE06's gap of 1.4 eV, has (0/−1) at 0.55 eV. That puts (0/−1) 0.86 eV below HSE06's conduction-band bottom.", "At a charge of −1, with two unpaired electrons and 97% of the atoms' spin on one Ni, it has 4 P at 2.43 Å, where In had 4 P at 2.55 Å.", "In DD-RSH-CAM some of the charge is in a band at a charge of +1 and 0, so those are left out.", "The defect's own relaxation in DD-RSH-CAM gained 0.28 eV at −1, 0.21 eV at −2 and 0.01 eV at −3.", "These further numbers aren't settled. A state at a charge of 0 isn't counted, since some of the charge is in a band. If it is counted, then by DD-RSH-CAM's own states, at +1, 0, −1, −2 and −3, (0/−1) lies 0.35 eV above the valence-band top. The energy of so spread a hole depends on the cell. At its one k-point, the perfect crystal's highest filled level lies 0.09 eV below the valence-band top, and the hole gains up to 0.17 eV by exchange with itself.", "The functionals r²SCAN+rVV10, HSE06 and DD-RSH-CAM agree that this defect can turn negative (an acceptor level), and that it is stable at a charge of 0 and −1. A level counts here however deep it is, and needn't dope the crystal. Further charges may be stable in DD-RSH-CAM. No level has a value in two of them. These results aren't independent: each hybrid starts from r²SCAN+rVV10's structures and spins and tries no other charge, and r²SCAN+rVV10 takes HSE06's band edges.", "Across a series of dopants on In's site in this crystal, r²SCAN+rVV10, HSE06 and DD-RSH-CAM mostly agree on the trend of the levels that all three give as values. Among 12 dopants, 31 pairs of those levels have the same charges and lie at least 5% of the gap apart in some functional, and all three put 28 of these pairs in the same order. That leaves out any level that one of them doesn't settle, on which they may agree less. On whether a dopant can turn positive, negative, both or neither anywhere in the gap, they agree for 19 of the 21 whose stable charges all three give.", "The remaining notes are on the crystal's structure and ground state.", "At its size, the gap in r²SCAN+rVV10 is typically 20 to 40% too narrow, by our tests, and can be under half the real one."]}, "run_times": {"this_property": ["Our DFT code, r²SCAN DFPT permittivity and Born charges with their ground state (2 atoms, 432 k-points, 2,000-point k-mesh for the density and further k-points of its own for the field's response): 9 s on 4 vCPUs (Intel Xeon).", "Our DFT code, RPA@r²SCAN dielectric matrix at one q-point with its ground state (2 atoms, 2×2×2 k-mesh, 458 empty bands, 150 eV screening cutoff): 2 s on 4 vCPUs (AMD EPYC).", "Our DFT code, DD-RSH-CAM single point (2 atoms, 7×7×7 k-mesh): 8 s on 16 vCPUs (AMD EPYC).", "Our DFT code, DD-RSH-CAM's screened stand-in single point with band energies (2 atoms, 7×7×7 k-mesh, bands at 2 k-points): 17 s on 16 vCPUs (AMD EPYC).", "Our DFT code, r²SCAN single point, 2 runs (2 atoms): 2 s (6×6×6 k-mesh) and 3 s (9×9×9 k-mesh) on 4 vCPUs (Intel Xeon).", "Our DFT code, r²SCAN single point with band energies, 3 runs (2 atoms): from 4 s (7×7×7 k-mesh, bands at 4 k-points) to 7 s (6×6×6 k-mesh, bands at 45 k-points) on 4 vCPUs, summing to 17 s.", "Our DFT code, HSE06 single point with band energies (2 atoms, 7×7×7 k-mesh, bands at 2 k-points): 11 s on 16 vCPUs (AMD EPYC).", "Our DFT code, r²SCAN DFPT Γ-point phonons, permittivity and Born charges with their ground state (2 atoms, 432 k-points, 2,000-point k-mesh for the density and further k-points of its own for the field's response): 14 s on 4 vCPUs (AMD EPYC).", "pydefect, finite-size charge corrections, 31 runs: 1 to 3 s each on 4 vCPUs (AMD EPYC), summing to 61 s.", "Its runs, timed or not, include those on the perfect crystal, and the semilocal search for the defect's structures."]}}